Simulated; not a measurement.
{"formula": "Ac2MgNbO6", "space_group": "P2_1/c", "property": "magnetic ordering temperature, exchange couplings and magnons", "method": {"name": "r²SCAN fit to collinear orders' energies, with a classical Monte Carlo", "program": "The DFT code and UppASD 6.0.2", "known_error": "On insulators in our tests, it came within a quarter of the measured ordering temperature for 8 of 17, and was mostly too high."}, "notes": ["These values belong to the calculated collinear order, which may well not be the real one, and another order would have others.", "The couplings are from the energies of collinear orders, with the relaxed crystal held. 17 runs were made, in cells of up to 40 atoms. The k-meshes have 36 to 72 points.", "The Curie–Weiss temperature is much rougher than an ordering temperature, and can have the wrong sign where couplings compete.", "A coupling's neighbours are the number of such pairs that an atom of its first site has, on average.", "With the same couplings, quantum spins S would have mean-field and Curie–Weiss temperatures (S + 1)/S times as large as these classical ones.", "The values leave out spin–orbit coupling.", "The remaining notes are on the crystal's structure and ground state.", "r²SCAN can choose the wrong magnetic order, or give one to a crystal that really has none."], "caution": "Some of these results are doubtful; see the notes after them.", "structure": {"cell": {"a": 5.81, "b": 5.692, "c": 9.969, "beta": 125.49}, "sites": [["Mg", "2a", 0, 0, 0], ["Ac", "4e", 0.2549, 0.0358, 0.751], ["Nb", "2d", 0.5, 0, 0.5], ["O", "4e", 0.1824, -0.0003, 0.2521], ["O", "4e", 0.2489, 0.711, 0.0317], ["O", "4e", 0.3232, 0.2208, 0.0419]], "relaxed_in": "r²SCAN", "starting_structure": "a calculated one from the Alexandria database"}, "values": {"curie_temperature_K": 8.2, "mean_field_temperature_K": 11, "curie_weiss_temperature_K": 11, "model_keeps_the_order": true, "magnon_bandwidth_meV": 9.2, "spin_wave_stiffness_meV_Å2": 27, "exchange_stiffness_pJ_per_m": 0.08, "mean_spins_with_what_they_induce_μB": {"Nb": 1.0}, "chief_couplings": [{"pair": "Nb–Nb", "distance_Å": 5.75, "neighbours": 4, "J_meV": 0.28}, {"pair": "Nb–Nb", "distance_Å": 5.75, "neighbours": 4, "J_meV": 0.14}, {"pair": "Nb–Nb", "distance_Å": 5.81, "neighbours": 2, "J_meV": 0.59}]}, "ground_state": {"method": "r²SCAN", "program": "dft", "energy_above_hull_meV_per_atom": 25, "magnetic_order": "ferromagnetic", "kind_of_order_is_decided_in_this_method": false}, "notes_on_the_results": {"notes": ["They are fitted to E = −Σ J e·e over pairs of unit vectors, so a positive J favours parallel spins. There are 6 couplings, out to 8.1 Å, which take in those of longer bonds. Of the couplings, 3 are too small to tell from none, and taken as none. The fit has no separate term for one bond within that reach, at 8.13 Å, so its coupling is either missing or taken in by others. The fit misses the energies by 0.11 meV per spin, where those energies span 2.5 meV per spin. So large a misfit could hide weak couplings that matter, so the results are rough.", "All of one atom's couplings add up to: Nb +2.85 meV.", "In the model this order is stable against every small turn, so no spiral, canting or other order lies lower.", "The magnons are from linear spin-wave theory without anisotropy. Their stiffness is the geometric mean of three principal values that run from 14 to 55 meV Å².", "The remaining notes are on the crystal's structure and ground state.", "The magnetic order is undecided, since the lowest states are too close to rank with confidence.", "The gap depends on the order: in r²SCAN and on the same k-points, another state, with opposed spins and no net moment, has a gap that is 0.13 eV wider.", "Without a U, the gap in r²SCAN of a compound with moments on an open d shell can be several times too narrow."]}, "run_times": {"this_property": ["r²SCAN single point, 17 runs (spin-polarised): from 21 s (20 atoms, 72 k-points) to 2.1 min (40 atoms, 36 k-points) on 16 vCPUs, summing to 17 min.", "UppASD, classical Heisenberg Monte Carlo temperature scan with the model's ground state and spin waves (2 spins and 10 couplings per cell, supercells of some thousands of spins): 20 s on 16 vCPUs (AMD EPYC).", "Together these used 4.7 vCPU-hours."]}}